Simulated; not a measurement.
{"formula": "Pd2Ag", "space_group": "I4/mmm", "property": "Bader charges", "method": {"name": "r²SCAN, with Bader's analysis of the density", "program": "our DFT code", "known_error": "In our tests on over 100 crystals, our DFT code's and VASP's mean charges of an element differed by 0.01 e in the median, and by about 0.3 e at most, in perchlorates, where our DFT code's match a calculation with all the electrons."}, "notes": ["A Bader charge is not an oxidation state: in a salt it's usually smaller, and in an alloy it also counts how the atoms share the space.", "Our own script averages the atoms' charges, and gives any maximum of the density on a bond between two like atoms of a non-metal or metalloid to those atoms.", "Electrons between the atoms, as in an electride, count as an atom's unless the density has a maximum there."], "values": {"mean_charges_e": {"Pd": -0.06, "Ag": 0.13}, "mean_basin_volumes_Å3": {"Pd": 15.7, "Ag": 15.4}}, "structure": {"cell": {"a": 2.775, "c": 12.18}, "sites": [["Pd", "4e", 0, 0, 0.3306], ["Ag", "2a", 0, 0, 0]], "relaxed_in": "r²SCAN", "starting_structure": "a calculated one from the Alexandria database"}, "ground_state": {"method": "r²SCAN", "program": "our DFT code", "energy_above_hull_meV_per_atom": 12, "magnetic_order": "none"}, "run_times": {"this_property": ["Our DFT code, r²SCAN single point with Bader charges (3 atoms, 4,608 k-points): 10 s on 4 vCPUs (AMD EPYC)."]}}